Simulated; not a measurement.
{"formula": "W2MnB2", "space_group": "Immm", "property": "magnetic ground state among collinear orders", "method": {"name": "r²SCAN", "program": "dft", "known_error": "On metals of V to Ni other than oxides and halides in our tests, it told rightly whether a magnet has a net moment or is an antiferromagnet in 82 of 96, made strong magnets' net moments 14% too large on average, and gave moments to 13 of 22 that have no magnetic order. Its competing phases and elements may have used any of our builds. Put on one zero, their energies agreed within 0.13 meV per atom in nine of ten, but about one magnetic run in fifty ended in another state."}, "notes": ["The moments are spins alone, and a site's is that within a sphere whose radius is about 0.4 of its atom's shortest bond.", "The values with spin–orbit coupling rest on a further run, with no atom moved and the spins started along c. All the others leave it out.", "Moments that are too large can reverse the polarisation's sign, as they do in iron.", "In our tests r²SCAN made most magnetic metals' net moments too large, a few by over half. A weak moment can be several times too large, and even a large one may not be real."], "caution": "Some of these results are doubtful; see the notes after them.", "structure": {"cell": {"a": 3.163, "b": 4.692, "c": 7.083}, "sites": [["W", "4i", 0, 0, 0.2957], ["Mn", "2b", 0, 0.5, 0.5], ["B", "4g", 0, 0.3053, 0]], "relaxed_in": "r²SCAN", "starting_structure": "a calculated one from the Alexandria database"}, "values": {"magnetic_order": "ferromagnetic", "kind_of_order_is_decided_in_this_method": true, "net_moment_μB_per_formula_unit": 2.05, "magnetisation_T": 0.45, "site_moments_μB": {"Mn": 1.99}, "spin_polarisation_at_fermi_level_percent": -3, "with_spin_orbit": {"sizes_of_spin_moments_μB": {"Mn": 1.98}, "net_spin_moment_μB_per_formula_unit": 2.03}, "without_it_on_the_same_k_points": {"sizes_of_spin_moments_μB": {"Mn": 1.98}, "net_spin_moment_μB_per_formula_unit": 2.04}, "list_of_orders": [{"order": "parallel spins", "energy_meV_per_magnetic_atom": 0}, {"order": "spins opposed in half of the Mn–Mn pairs at 3.16 Å, 1/4 at 4.53 Å and none at 4.69 Å", "energy_meV_per_magnetic_atom": 18.5}, {"order": "spins opposed in none of the Mn–Mn pairs at 3.16 Å, all at 4.53 Å and none at 4.69 Å", "energy_meV_per_magnetic_atom": 44}, {"order": "spins opposed in none of the Mn–Mn pairs at 3.16 Å, half at 4.53 Å and all at 4.69 Å", "energy_meV_per_magnetic_atom": 54}, {"order": "spins opposed in all of the Mn–Mn pairs at 3.16 Å, half at 4.53 Å and all at 4.69 Å", "energy_meV_per_magnetic_atom": 89}]}, "ground_state": {"method": "r²SCAN", "program": "dft", "energy_above_hull_meV_per_atom": 50}, "notes_on_the_results": {"notes": ["By their coarse meshes of k-points, the list's energies can be several meV off.", "The polarisation is averaged over about 0.1 eV, and is negative since it favours the minority spin.", "The crystal lies 50 meV per atom above another structure of this formula, a measured one (COD 1510759) in space group P4/mbm.", "This is the lowest state found from 12 collinear starts. The list's distances and energies, per Mn, are from rougher runs with fewer k-points, on the structure relaxed from parallel spins. With the two compared states relaxed and with the full k-points, the best other state lies 11.2 meV per Mn higher. The best other state turns over less often than the simplest orders do, as with two layers up and two down, or unevenly, as with one spin in four. Against parallel spins, the lowest of the simplest lies at +35 meV per Mn with the full k-points. The list leaves out further states, from +83 up."]}}